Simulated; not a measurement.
{"step": "NH2NH* → NH2N* + H*", "face": "Rh(211)", "about": "Part of a network of reactions for the thermal atomic layer deposition of Rh on itself. The slab was cut from the crystal at rev-vdW-DF2's lattice (a = 3.811 Å), and is 8.4 Å thick, with its lowest 50% of atoms held. It has (111) terraces three atoms wide, between (100) steps. In rev-vdW-DF2's tests of this slab with Cl, CO and an adatom, a finer k-mesh than the energies' moved an energy of adsorption by up to 0.02 eV (1.3%), a wider cell (where the site was the same) by 0.006 eV (0.4%), and more held layers by 0.03 eV (1.7%), where the percentages are of those energies' mean size. The clean slab has no moment in rev-vdW-DF2, but r²SCAN+rVV10 has a magnetic state that is 2 meV an atom lower, which isn't used.", "method": "Plane-wave PAW DFT in our DFT code. rev-vdW-DF2 made the structures and vibrations, from starts that learned potentials proposed, and r²SCAN+rVV10, optB88-vdW and RPBE are single points on those structures. optB88-vdW is close kin to rev-vdW-DF2, so their agreement shows little, and RPBE has no dispersion, so it binds large fragments too weakly. A star marks what is adsorbed. Each fragment is alone in its cell on a clean face, where a film that grows is crowded and rough. Energies are electronic, with no zero-point energy unless they say so. The slab is Rh72, with its lowest 36 atoms held, in a cell of 1.07 nm² by 25 Å, with a dipole correction. Its k-mesh is 2×2 shifted for structures and 3×3 for energies, which are extrapolated from a Gaussian smearing of 0.2 eV. Each energy had a search for lower electronic states. rev-vdW-DF2's also tested for a magnet, and the other methods have spin only where it found one. Wavenumbers are with the slab held still, so by the reduced mass the stretch of a bond to one of its atoms is too low, by up to about half where that atom is much the lighter. Reactants and products are each at their lowest found, and apart, from runs that aren't among those timed here. Atoms count as bonded within 1.22 times the sum of their covalent radii plus 0.1 Å, and hollows of different stacking aren't told apart.", "search": "The learned potential PET-MAD began 18 scans and 40 guesses with the bonds half made, and refined the lowest, which it also tried at 24 other places. Another learned potential climbed from 32 copies of the lowest tops. DFT tried 4 of the lowest paths, and a lower one may exist. Moves between sites and conformers are taken to be faster than the step. One calculator jumped between all these structures, which is the likely cause of any warning on its trajectory's energy.", "known_errors": ["Against 15 barriers of small molecules on Ru, Rh, Ir and NiAl, derived from measurements (three are those of functionals that match molecular beams, one of them RPBE), the mean absolute error was 0.41 eV (46% of the mean size) in rev-vdW-DF2, 0.50 (55%) in r²SCAN+rVV10, 0.35 (39%) in optB88-vdW and 0.16 (18%) in RPBE. On average rev-vdW-DF2 put the 7 from the gas 0.56 eV (77%) too low, the 5 splittings on the surface 0.29 eV (31%) too low and the 3 recombinations 0.28 eV (22%) too high. In rev-vdW-DF2, 29 differences between them of over 0.2 eV (0.87 on average) were 58% off, and 86% had the right sign. So rev-vdW-DF2 missed our pass mark (0.2 eV and 25%, with differences under 50% off and 85% right in sign). RPBE met it. Trends between faces are barely tested. No measured case had a halogen, a precursor or a large ligand, or was on Mo or a silicide.", "A random 162 steps were searched again on PET-MAD alone, about three times as hard and from another seed. In rev-vdW-DF2 its top was over 0.1 eV lower (about 14% of a typical barrier) in 24, and that much higher in 11. Only 10 of the lower ones were converged saddles that lead to the products, and those were at most 0.5 eV lower.", "As a test of the program alone, VASP made r²SCAN+rVV10 single points on the same structures for 1099 steps of smaller fragments without spin. Its barriers differed from our DFT code's by a mean 0.004 eV (0.6% of their mean size), and by at most 0.03."], "outcome": "The top is a saddle that was converged on DFT's forces, with a negative curvature along its mode. DFT relaxations from its two sides gave the structures before and after it. Those could stop at 0.05 eV/Å, so either may be a shelf and no true minimum.", "top_above_the_reactants_eV": {"rev-vdW-DF2": 1.16, "r²SCAN+rVV10": 1.24, "optB88-vdW": 1.21, "RPBE": 1.09, "range": "0.15 eV, 13% of their mean size (0.08 eV without RPBE)"}, "reaction_energy_eV": {"rev-vdW-DF2": 0.0, "r²SCAN+rVV10": 0.02, "optB88-vdW": 0.01, "RPBE": -0.1, "range": "0.12 eV, of values near zero (0.02 eV without RPBE)", "signs": "too near zero to tell"}, "rates": {"about": "By transition-state theory, at kT/h over the highest in free energy of the top and the two sides, with no tunnelling, diffusion or count of equivalent paths. Where two fragments meet, a constant is per site, and is to be multiplied by both coverages. The adsorbate's atoms vibrate harmonically on a rigid slab, with imaginary modes and those under 50 cm⁻¹ raised to that, which understates the entropy of what is loosely bound.", "°C": [200, 300, 400], "forward": {"rev-vdW-DF2_zero_point_change_to_the_top_eV": -0.28, "rev-vdW-DF2_prefactor_over_the_top_at_300_°C_per_s": "2.9e+14", "log10_rate_constant_per_s": {"rev-vdW-DF2": [4.9, 6.7, 8.0], "r²SCAN+rVV10": [4.1, 6.0, 7.4], "optB88-vdW": [4.3, 6.2, 7.6], "RPBE": [5.6, 7.3, 8.5], "range": [1.5, 1.3, 1.1], "range_without_RPBE": [0.8, 0.7, 0.6]}}, "backward": {"rev-vdW-DF2_zero_point_change_to_the_top_eV": -0.08, "rev-vdW-DF2_prefactor_over_the_top_at_300_°C_per_s": "2.4e+13", "log10_rate_constant_per_s": {"rev-vdW-DF2": [1.9, 3.9, 5.4], "r²SCAN+rVV10": [1.3, 3.4, 5.0], "optB88-vdW": [1.4, 3.5, 5.0], "RPBE": [1.5, 3.6, 5.1], "range": [0.6, 0.5, 0.4], "range_without_RPBE": [0.6, 0.5, 0.4]}}}, "in_rev-vdW-DF2": {"apart": {"NH2NH*": "N to 2 Rh; N to 1 Rh", "H*": "H to 2 Rh", "NH2N*": "N to 2 Rh"}, "along_the_path": {"before": {"eV_against_the_top_on_the_structures_mesh": -0.95, "parting_N1–H2_Å": 1.03, "bonded": "N to 2 Rh"}, "top": {"eV_against_the_top_on_the_structures_mesh": 0.0, "parting_N1–H2_Å": 1.42, "bonded": "N to 2 Rh; H to 2 Rh"}, "after": {"eV_against_the_top_on_the_structures_mesh": -1.01, "parting_N1–H2_Å": 2.72, "bonded": "N to 2 Rh; H to 3 Rh"}}, "at_the_top": {"bonds_to_the_slab_Å": {"N1–Rh(s)": [1.99, 1.99], "H2–Rh(s)": [1.96, 1.96]}, "own_bonds_Å": {"N1–N3": 1.36, "N3–H4": 1.02, "N3–H5": 1.02}, "bader_charge_e": -0.24, "bader_charges_e": {"N1": -0.52, "H2": 0.1, "N3": -0.6, "H4": 0.39, "H5": 0.39}, "work_function_eV": {"clean": 5.15, "with_it": 4.67}, "d_band_centre_of_the_bonded_atoms_when_clean_eV": -1.73, "largest_move_of_a_slab_atom_Å": 0.08, "wavenumbers_cm-1": "1277i 34 110 140 238 369 441 467 638 984 1151 1223 1574 3326 3437", "structure_Å": "N1 0.00 0.00 0.99; H2 0.65 0.79 0.01; N3 0.30 0.37 2.26; H4 -0.02 1.32 2.49; H5 1.29 0.22 2.50; Rh(s) -1.76 0.03 0.07; Rh(s) 0.39 -1.72 0.07; Rh(s) -0.32 1.77 -1.38; Rh(s) 1.80 0.05 -1.38"}}, "run_times": ["a search for a fragment's poses with the learned potential PET-MAD (77 atoms): 141 s on 16 vCPUs (AMD EPYC).", "a search for a step's saddles with the learned potential PET-MAD (77 atoms): 380 s on 16 vCPUs (Intel Xeon).", "rev-vdW-DF2 search for a saddle and its ends in our DFT code, with the learned potential PET-MAD choosing the steps, 2 runs (77 atoms): 759 to 1,313 s each on 16 vCPUs (AMD EPYC, Intel Xeon).", "rev-vdW-DF2 relaxation of a slab in our DFT code (72 atoms): 34 s on 16 vCPUs (AMD EPYC).", "rev-vdW-DF2 single point on a slab in our DFT code, with a search for lower electronic states, 3 runs (72 to 77 atoms): 25 to 813 s each on 16 vCPUs (AMD EPYC).", "r²SCAN+rVV10 single point on a slab in our DFT code, with a search for lower electronic states, 2 runs (72 to 77 atoms): 122 to 171 s each on 16 vCPUs (AMD EPYC).", "optB88-vdW single point on a slab in our DFT code, with a search for lower electronic states, 2 runs (72 to 77 atoms): 38 to 54 s each on 16 vCPUs (AMD EPYC).", "RPBE single point on a slab in our DFT code, with a search for lower electronic states, 2 runs (72 to 77 atoms): 29 to 35 s each on 16 vCPUs (AMD EPYC).", "searches for saddles and their ends with a learned potential, and not DFT (77 atoms): 23 s on one shared H100.", "rev-vdW-DF2 force constants of an adsorbate by finite differences in our DFT code (77 atoms): 460 s on 16 vCPUs (AMD EPYC)."]}